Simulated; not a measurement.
{"formula": "Ba2ZnNpO6", "space_group": "Fm-3m", "property": "Bader charges", "method": {"name": "r²SCAN+U (U = 1 eV on Np), with Bader's analysis of the density", "program": "our DFT code", "known_error": "In our tests on over 100 crystals, our DFT code's and VASP's mean charges of an element differed by 0.01 e in the median, and by about 0.3 e at most, in perchlorates, where our DFT code's match a calculation with all the electrons."}, "notes": ["A Bader charge is not an oxidation state: in a salt it's usually smaller, and in an alloy it also counts how the atoms share the space.", "Our own script averages the atoms' charges, and gives any maximum of the density on a bond between two like atoms of a non-metal or metalloid to those atoms.", "The values leave out spin–orbit coupling.", "The remaining notes are on the crystal's structure and ground state.", "The ground state's moments on neptunium are the spins alone, without the orbital moments that spin–orbit coupling brings. The real moments on neptunium, and their order, may be quite different, or they may vanish.", "With spin–orbit coupling a gap in r²SCAN+U is usually too narrow, so it needn't be nearer the real one than the gap without.", "r²SCAN+U can choose the wrong magnetic order, or give one to a crystal that really has none."], "values": {"mean_charges_e": {"Ba": 1.6, "Zn": 1.39, "Np": 2.72, "O": -1.22}, "mean_basin_volumes_Å3": {"Ba": 22.4, "Zn": 8.8, "Np": 13.3, "O": 13.2}}, "structure": {"cell": {"a": 8.361}, "sites": [["Ba", "8c", 0.25, 0.25, 0.25], ["Zn", "4a", 0, 0, 0], ["Np", "4b", 0.5, 0.5, 0.5], ["O", "24e", 0.2531, 0, 0]], "relaxed_in": "r²SCAN+U (U = 1 eV on Np)", "starting_structure": "a calculated one from the Alexandria database"}, "ground_state": {"method": "r²SCAN+U", "program": "our DFT code", "energy_above_hull_meV_per_atom": 0, "magnetic_order": "antiferromagnetic"}, "run_times": {"this_property": ["Our DFT code, r²SCAN+U single point with Bader charges (20 atoms, 216 k-points, spin-polarised): 37 s on 16 vCPUs (Intel Xeon)."]}}